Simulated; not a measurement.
{"step": "CH3CCH3* → CH3CCH2* + H*", "face": "η₂-CuAl(001)", "about": "Part of a network of reactions for the thermal atomic layer deposition of CuAl on itself. The slab was cut from the crystal at rev-vdW-DF2's lattice (a = 12.064, b = 4.085, c = 6.914 Å), and is 11.3 Å thick, with its lowest 70% of atoms held and Al and Cu outermost. That cell is monoclinic, with β = 124.9°. In rev-vdW-DF2 it had the lowest surface energy of 43 endings of 6 low-index faces that aren't polar, each in its smallest cell, at chemical potentials midway between those of the film's equilibria with its two neighbouring solids. In rev-vdW-DF2's tests of this slab with Cl, CO and an adatom, a finer k-mesh than the energies' moved an energy of adsorption by up to 0.02 eV (1.6%), a wider cell (where the site was the same) by 0.01 eV (1.1%), and more held layers by 0.05 eV (3.6%), where the percentages are of those energies' mean size. The film is taken to be this form of the crystal, though it may grow in another, or be amorphous.", "method": "Plane-wave PAW DFT in our DFT code. rev-vdW-DF2 made the structures and vibrations, from starts that learned potentials proposed, and r²SCAN+rVV10, optB88-vdW and RPBE are single points on those structures. optB88-vdW is close kin to rev-vdW-DF2, so their agreement shows little, and RPBE has no dispersion, so it binds large fragments too weakly. A star marks what is adsorbed. Each fragment is alone in its cell on a clean face, where a film that grows is crowded and rough. Energies are electronic, with no zero-point energy unless they say so. The slab is Al60Cu55, with its lowest 80 atoms held, in a cell of 1.23 nm² by 27.5 Å, with a dipole correction. Its k-mesh is 2×2 shifted for structures and 3×3 shifted for energies, which are extrapolated from a Gaussian smearing of 0.2 eV. Each energy had a search for lower electronic states. rev-vdW-DF2's also tested for a magnet, and the other methods have spin only where it found one. Wavenumbers are with the slab held still, so by the reduced mass the stretch of a bond to one of its atoms is too low, by up to about half where that atom is much the lighter. Reactants and products are each at their lowest found, and apart, from runs that aren't among those timed here. Atoms count as bonded within 1.22 times the sum of their covalent radii plus 0.1 Å, and hollows of different stacking aren't told apart.", "search": "The learned potential PET-MAD began 18 scans and 40 guesses with the bonds half made, and refined the lowest, which it also tried at 24 other places. Another learned potential climbed from 32 copies of the lowest tops. DFT tried 3 of the lowest paths, and a lower one may exist. Moves between sites and conformers are taken to be faster than the step. One calculator jumped between all these structures, which is the likely cause of any warning on its trajectory's energy.", "known_errors": ["Against 15 barriers of small molecules on Ru, Rh, Ir and NiAl, derived from measurements (three are those of functionals that match molecular beams, one of them RPBE), the mean absolute error was 0.41 eV (46% of the mean size) in rev-vdW-DF2, 0.50 (55%) in r²SCAN+rVV10, 0.35 (39%) in optB88-vdW and 0.16 (18%) in RPBE. On average rev-vdW-DF2 put the 7 from the gas 0.56 eV (77%) too low, the 5 splittings on the surface 0.29 eV (31%) too low and the 3 recombinations 0.28 eV (22%) too high. In rev-vdW-DF2, 29 differences between them of over 0.2 eV (0.87 on average) were 58% off, and 86% had the right sign. So rev-vdW-DF2 missed our pass mark (0.2 eV and 25%, with differences under 50% off and 85% right in sign). RPBE met it. Trends between faces are barely tested. No measured case had a halogen, a precursor or a large ligand, or was on Mo or a silicide.", "A random 162 steps were searched again on PET-MAD alone, about three times as hard and from another seed. In rev-vdW-DF2 its top was over 0.1 eV lower (about 14% of a typical barrier) in 24, and that much higher in 11. Only 10 of the lower ones were converged saddles that lead to the products, and those were at most 0.5 eV lower.", "As a test of the program alone, VASP made r²SCAN+rVV10 single points on the same structures for 1099 steps of smaller fragments without spin. Its barriers differed from our DFT code's by a mean 0.004 eV (0.6% of their mean size), and by at most 0.03."], "outcome": "The top is a saddle that was converged on DFT's forces, with a negative curvature along its mode. DFT relaxations from its two sides gave the structures before and after it. Those could stop at 0.05 eV/Å, so either may be a shelf and no true minimum.", "top_above_the_reactants_eV": {"rev-vdW-DF2": 1.06, "r²SCAN+rVV10": 1.06, "optB88-vdW": 1.06, "RPBE": 1.1, "range": "0.04 eV, 4% of their mean size (0.00 eV without RPBE)"}, "reaction_energy_eV": {"rev-vdW-DF2": 0.19, "r²SCAN+rVV10": 0.13, "optB88-vdW": 0.15, "RPBE": 0.26, "range": "0.13 eV, 71% of their mean size (0.06 eV without RPBE)", "signs": "agree"}, "rates": {"about": "By transition-state theory, at kT/h over the highest in free energy of the top and the two sides, with no tunnelling, diffusion or count of equivalent paths. Where two fragments meet, a constant is per site, and is to be multiplied by both coverages. The adsorbate's atoms vibrate harmonically on a rigid slab, with imaginary modes and those under 50 cm⁻¹ raised to that, which understates the entropy of what is loosely bound.", "°C": [200, 300, 400], "forward": {"rev-vdW-DF2_zero_point_change_to_the_top_eV": -0.17, "rev-vdW-DF2_prefactor_over_the_top_at_300_°C_per_s": "2.9e+13", "log10_rate_constant_per_s": {"rev-vdW-DF2": [3.9, 5.6, 6.9], "r²SCAN+rVV10": [3.9, 5.6, 6.8], "optB88-vdW": [3.9, 5.7, 6.9], "RPBE": [3.5, 5.3, 6.6], "range": [0.4, 0.4, 0.3], "range_without_RPBE": [0.0, 0.1, 0.1]}}, "backward": {"rev-vdW-DF2_zero_point_change_to_the_top_eV": -0.03, "rev-vdW-DF2_prefactor_over_the_top_at_300_°C_per_s": "1.5e+13", "log10_rate_constant_per_s": {"rev-vdW-DF2": [4.3, 5.9, 7.0], "r²SCAN+rVV10": [3.5, 5.2, 6.4], "optB88-vdW": [3.9, 5.5, 6.7], "RPBE": [4.6, 6.1, 7.2], "range": [1.1, 0.9, 0.8], "range_without_RPBE": [0.8, 0.7, 0.6]}}}, "in_rev-vdW-DF2": {"apart": {"CH3CCH3*": "C to 2 Al", "CH3CCH2*": "C to 1 Al (×2)", "H*": "H to 1 Al"}, "along_the_path": {"before": {"eV_against_the_top_on_the_structures_mesh": -1.06, "parting_C6–H8_Å": 1.11, "bonded": "C to 2 Al"}, "top": {"eV_against_the_top_on_the_structures_mesh": 0.0, "parting_C6–H8_Å": 1.48, "bonded": "C to 1 Al; H to 1 Al"}, "after": {"eV_against_the_top_on_the_structures_mesh": -0.63, "parting_C6–H8_Å": 3.62, "bonded": "C to 1 Al; H to 1 Al"}}, "at_the_top": {"bonds_to_the_slab_Å": {"C5–Al(s)": [1.96], "H8–Al(s)": [1.77]}, "own_bonds_Å": {"C1–H2": 1.1, "C1–H3": 1.1, "C1–H4": 1.11, "C1–C5": 1.5, "C5–C6": 1.4, "C6–H7": 1.1, "C6–H9": 1.1}, "bader_charge_e": -1.13, "bader_charges_e": {"C1": 0.01, "H2": 0.01, "H3": -0.03, "H4": -0.01, "C5": -0.67, "C6": -0.07, "H7": 0.02, "H8": -0.39, "H9": 0.01}, "work_function_eV": {"clean": 4.09, "with_it": 4.14}, "largest_move_of_a_slab_atom_Å": 0.51, "wavenumbers_cm-1": "866i 70 74 124 188 220 272 390 487 557 809 909 948 975 1060 1165 1210 1327 1356 1413 1422 1468 2846 2917 2943 2954 3013", "structure_Å": "C1 0.00 0.00 2.80; H2 0.21 0.26 3.85; H3 0.96 -0.28 2.34; H4 -0.63 -0.91 2.83; C5 -0.70 1.12 2.08; C6 -1.96 1.49 2.56; H7 -2.29 1.16 3.56; H8 -2.98 0.71 1.82; H9 -2.39 2.45 2.25; Al(s) -0.23 1.76 0.28; Al(s) -3.59 0.22 0.23"}}, "run_times": ["a search for a fragment's poses with the learned potential PET-MAD (124 atoms): 467 s on 16 vCPUs (Intel Xeon).", "a search for a step's saddles with the learned potential PET-MAD (124 atoms): 1,220 s on 16 vCPUs (Intel Xeon).", "rev-vdW-DF2 search for a saddle and its ends in our DFT code, with the learned potential PET-MAD choosing the steps (124 atoms): 4,520 s on 16 vCPUs (Intel Xeon).", "rev-vdW-DF2 relaxation of a slab in our DFT code (115 atoms): 109 s on 16 vCPUs (Intel Xeon).", "rev-vdW-DF2 single point on a slab in our DFT code, with a search for lower electronic states, 3 runs (115 to 124 atoms): 61 to 696 s each on 16 vCPUs (AMD EPYC, Intel Xeon).", "r²SCAN+rVV10 single point on a slab in our DFT code, with a search for lower electronic states, 2 runs (115 to 124 atoms): 171 to 286 s each on 16 vCPUs (AMD EPYC).", "optB88-vdW single point on a slab in our DFT code, with a search for lower electronic states, 2 runs (115 to 124 atoms): 97 to 266 s each on 16 vCPUs (AMD EPYC, Intel Xeon).", "RPBE single point on a slab in our DFT code, with a search for lower electronic states, 2 runs (115 to 124 atoms): 43 to 82 s each on 16 vCPUs (AMD EPYC, Intel Xeon).", "searches for saddles and their ends with a learned potential, and not DFT (124 atoms): 9 s on one shared H100.", "rev-vdW-DF2 force constants of an adsorbate by finite differences in our DFT code, 2 runs (124 atoms): 457 to 841 s each on 16 vCPUs (AMD EPYC, Intel Xeon)."]}